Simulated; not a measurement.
{"formula": "V2Ni9Sb", "space_group": "P4/mmm", "property": "magnetocrystalline anisotropy and orbital moments", "method": {"name": "r²SCAN with spin–orbit coupling, in the projected form, by second variation, summed by tetrahedra", "program": "dft", "known_error": "On 20 ferromagnetic metals in our tests, given their measured structures and orders, it had the measured easy direction for 16 and the anisotropy constant within a factor of two for 10, but another order can reverse its sign. r²SCAN has no unique form for spins that can tilt. On 60 random magnets with small cells, in the DFT code but with smearing, older PAW data and coarser k-meshes, the spin–orbit part in its multicollinear form, which we trust less, differed from the projected form's by a median of 21%, and had the other sign for 6. In the projected form, second variation came within 10% of self-consistent runs for 56 of the 58 of those that had both."}, "notes": ["The anisotropy is for 0 K, and includes the dipolar energy. We haven't tested the orbital moments against measurements."], "caution": "The crystal's structure or ground state is in some doubt; see the notes after the results.", "structure": {"cell": {"a": 3.583, "c": 10.747}, "sites": [["V", "2g", 0, 0, 0.3364], ["Ni", "1c", 0.5, 0.5, 0], ["Ni", "2e", 0, 0.5, 0.5], ["Ni", "2h", 0.5, 0.5, 0.3411], ["Ni", "4i", 0, 0.5, 0.1824], ["Sb", "1a", 0, 0, 0]], "relaxed_in": "r²SCAN", "starting_structure": "a calculated one from the Alexandria database"}, "values": {"anisotropy_constant_MJ_per_m3": 0.0032, "anisotropy_energy_meV_per_magnetic_atom": 0.0014, "easy_axis": "c", "direction_is_clear_of_the_k_point_error": false, "orbital_moments_μB": {"spins along c": {"V": -0.008}, "spins along a": {"V": -0.005}}}, "ground_state": {"method": "r²SCAN", "program": "dft", "energy_above_hull_meV_per_atom": 49, "magnetic_order": "antiferromagnetic"}, "notes_on_the_results": {"notes": ["In the calculated order, spins are opposed in all of the V–V pairs at 3.52 Å and in all at 3.58 Å. The real crystal's pattern can be another.", "Spin–orbit coupling is added to the collinear state by second variation. In r²SCAN the spin moments within atomic spheres are V ±0.60 μB.", "The easy axis comes out as c. Spins at right angles to it, along a, cost 0.0014 meV per magnetic atom more, so K = 0.0032 MJ/m³, to within about 0.0369 from the k-points and how they are summed. K is too near its error, so which direction is easier isn't settled.", "In meV per magnetic atom, the energy along a less that along c is made of +0.0327 from spin–orbit coupling in second variation with smearing, −0.0317 from removing the smearing and +0.0004 from the dipolar fields between the atoms (without a sample's shape). Half the change in each element's spin–orbit energy is V +0.0204, Ni +0.0103, Sb +0.0015. That splits what two elements cause together equally between them, and would add up to the first part if second order were exact. The shares leave out what removing the smearing adds, so they are at best a rough guide to which element causes the anisotropy.", "Orbital moments are means over a site's atoms, projected on orthogonalised (Löwdin) atomic orbitals, in second variation, and positive where parallel to the atom's spin.", "The dipolar part is summed over the spin density of the run without spin–orbit coupling. It leaves out each atom's field on itself, taking an atom to be all the points that lie nearest to it. With touching spheres as the atoms, it would be +0.0003 meV per magnetic atom, in place of +0.0004.", "In its projected form, r²SCAN sees the spin density only along the direction that is being tested, so a tilt of the spins away from that direction has no exchange field.", "The finest k-mesh has 1,152 points. The directions' energies are summed on it by tetrahedra, which have no smearing but converge more slowly with the k-mesh. The density, the spin and orbital moments and the elements' shares have a Gaussian smearing of 0.1 eV. The PAW data and the cutoff, of 528 eV, are the defaults of the DFT code.", "The remaining notes are on the crystal's structure and ground state.", "DFT often gives a metal weak moments that the real one lacks, so this one's may not be real."]}, "run_times": {"this_property": ["r²SCAN single point (24 atoms, 144 k-points, spin-polarised): 42 s on 8 vCPUs (Intel Xeon).", "NumPy and SciPy, dipolar sum over the spin density: 11 s on 8 vCPUs (Intel Xeon).", "r²SCAN single point with force-theorem magnetic anisotropy, continued from the converged state (24 atoms, 144 k-points, 1,152-point k-mesh for the non-self-consistent bands, spin-polarised): 6.8 min on 8 vCPUs (Intel Xeon).", "Together these used 62 vCPU-minutes."]}}